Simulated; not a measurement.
{"formula": "Sc4GeAs3", "space_group": "Pm-3m", "property": "Bader charges", "method": {"name": "r²SCAN, with Bader's analysis of the density", "program": "our DFT code", "known_error": "In our tests on over 100 crystals, our DFT code's and VASP's mean charges of an element differed by 0.01 e in the median, and by about 0.3 e at most, in perchlorates, where our DFT code's match a calculation with all the electrons."}, "notes": ["Sites are numbered by element in the order of the structure's list, and are given only where an element's atoms differ by 0.05 e or more.", "A Bader charge is not an oxidation state: in a salt it's usually smaller, and in an alloy it also counts how the atoms share the space.", "Our own script averages the atoms' charges, and gives any maximum of the density on a bond between two like atoms of a non-metal or metalloid to those atoms.", "Electrons between the atoms, as in an electride, count as an atom's unless the density has a maximum there."], "structure": {"cell": {"a": 5.486}, "sites": [["Sc", "1a", 0, 0, 0], ["Sc", "3c", 0, 0.5, 0.5], ["Ge", "1b", 0.5, 0.5, 0.5], ["As", "3d", 0.5, 0, 0]], "relaxed_in": "r²SCAN", "starting_structure": "a calculated one from the Alexandria database"}, "values": {"mean_charges_e": {"Sc": 1.64, "Ge": -1.58, "As": -1.65}, "charges_of_unlike_sites_e": {"Sc1": 1.69, "Sc2": 1.62}, "mean_basin_volumes_Å3": {"Sc": 11.3, "Ge": 29.9, "As": 30.1}}, "ground_state": {"method": "r²SCAN", "program": "our DFT code", "energy_above_hull_meV_per_atom": 72, "magnetic_order": "none"}, "run_times": {"this_property": ["Our DFT code, r²SCAN single point with Bader charges (8 atoms, 9×9×9 k-mesh): 11 s on 4 vCPUs (AMD EPYC)."]}}